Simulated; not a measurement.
{"formula": "MgScZr2N4", "space_group": "Imma", "property": "band gap", "method": {"name": "HSE06, without phonons or spin–orbit coupling", "program": "dft", "known_error": "In our tests HSE06 closed several narrow gaps, of up to 0.3 eV, and an optical one of 0.75 eV. A zero can also be false where the real crystal has a lower symmetry."}, "notes": ["The calculation keeps the crystal's symmetry, so it could miss a gap that needs orbitals or charges to order, or atoms to pair."], "values": {"band_gap_eV": 0.0}, "structure": {"cell": {"a": 6.386, "b": 6.409, "c": 9.051}, "sites": [["Mg", "4a", 0, 0, 0], ["Sc", "4c", 0.25, 0.25, 0.25], ["Zr", "4b", 0, 0, 0.5], ["Zr", "4d", 0.25, 0.25, 0.75], ["N", "8h", 0, -0.001, 0.2515], ["N", "8i", 0.2451, 0.25, 0.5014]], "relaxed_in": "r²SCAN", "starting_structure": "a calculated one from the Alexandria database"}, "ground_state": {"method": "r²SCAN", "program": "dft", "energy_above_hull_meV_per_atom": 17, "band_gap_eV": 0.0, "magnetic_order": "none"}, "run_times": {"this_property": ["HSE06 single point with band energies (16 atoms, 75 k-points, bands at 9 k-points): 32 s on 16 vCPUs (AMD EPYC)."]}}